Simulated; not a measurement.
{"formula": "SrRh2(SeO3)4", "space_group": "P2/m", "property": "large polarons", "method": {"name": "r²SCAN, by Fröhlich's model and Feynman's solution of it, from the band masses, the Born charges and the vibrations at Γ", "program": "dft", "known_error": "In our tests on six simple semiconductors and halides, the electrons' coupling lay within 20% of the value that follows from measurements in five (listed by Devreese, arXiv:cond-mat/0004497) and was half of it in CuCl (whose measured phonon we took from memory), and holes, edges of d or f bands and compounds of Pb, Bi or Po weren't tested."}, "notes": ["Spin–orbit coupling is left out. Where an edge is made of the levels of Se, other than s levels, it can change that carrier's mass severalfold, and the other values change with the mass.", "Masses are in electron masses, at the polar phonons' energy from each band edge, and α is the Fröhlich coupling. The model leaves out short-range forces, which can trap a carrier whatever its α.", "Here k is in the reciprocal vectors of the cell that is given.", "The remaining notes are on the crystal's structure and ground state.", "In our tests on compounds of Rh, Ir, Pd, Pt or Au with oxygen or a halogen, the gap in r²SCAN was typically 30 to 50% narrower than HSE06's, which may itself be too wide."], "values": {"electron_frohlich_coupling": null, "electron_polaron_binding_meV": null, "electron_polaron_mass_m_e": null, "hole_frohlich_coupling": 3.33, "hole_polaron_binding_meV": 189, "hole_polaron_mass_m_e": 9.1, "mean_longitudinal_polar_phonon_meV": 55}, "structure": {"cell": {"a": 7.026, "b": 5.383, "c": 7.021, "beta": 91.63}, "sites": [["Sr", "1a", 0, 0, 0], ["Rh", "1c", 0, 0, 0.5], ["Rh", "1e", 0.5, 0.5, 0], ["Se", "2m", 0.4176, 0, 0.7746], ["Se", "2n", 0.213, 0.5, 0.3995], ["O", "2m", 0.2829, 0, 0.5702], ["O", "2n", 0.4144, 0.5, 0.2734], ["O", "4o", 0.0785, 0.2587, 0.3026], ["O", "4o", 0.314, 0.2335, 0.9071]], "relaxed_in": "r²SCAN", "starting_structure": "a guess, made by putting other elements into another crystal's structure, and relaxing or resizing it with learned potentials"}, "ground_state": {"method": "r²SCAN", "program": "dft", "energy_above_hull_meV_per_atom": 0, "magnetic_order": "none"}, "notes_on_the_results": {"notes": ["ε∞ is 4.57 and ε₀ is 8.40, and 1/ε∞ − 1/ε₀, as a mean over directions, is 0.0990. The longitudinal polar modes that screen most lie between 15 and 101 meV. One mean stands for them only roughly.", "Electrons, at Γ: the conductivity mass is 2.3, and α uses ⟨√m⟩² = 2.2. Summed over the polar modes, α is 2.45, and with a mean phonon of 55 meV the length √(ħ/2mω) is 5.6 Å. The polaron is bound by 140 meV, and its mass is 3.8. So heavy a carrier, with so short a length, may really be a small polaron, which this model doesn't describe. None of these numbers for the electrons counts as a value, since in r²SCAN another valley at a point near k = (0, 0.5, 0.5), or a flat stretch of the band, lies within 0.05 eV of their edge, and the model leaves that out.", "Holes, at the zone-boundary point k = (0, 0.5, 0.5): the conductivity mass is 3.4, and α uses ⟨√m⟩² = 4.0. Summed over the polar modes, α is 3.33, and with a mean phonon of 54 meV the length √(ħ/2mω) is 4.2 Å. The polaron is bound by 189 meV, and its mass is 9.1. With the band's anisotropy, the coupling adds to the polaron's mass, to first order, as α = 4.59 would in a round band. By direction and band, the masses run from about 1.3 to 13 or more, so one mass stands for them only roughly. So heavy a carrier, with so short a length, may really be a small polaron, which this model doesn't describe. Many carriers would lie further from the edge than the band was followed, so the conductivity mass and the polaron's mass are rough. The band is no ellipsoid, and by a rough estimate its warping could change the polaron's mass by a tenth to a fifth.", "Each band within 0.12 eV of an edge is calculated out to 0.4 Å⁻¹ from it, and interpolated smoothly between the calculated directions. The conductivity mass is from the carriers' mean squared speed in those bands, by Boltzmann's weights. Their kT is set to two fifths of the phonons' energy, so that a parabolic band's current would be carried at that energy.", "For the coupling and the range of masses, a band is taken as a parabola in each direction, which understates α and the polaron's mass where it flattens further out. Where it doesn't reach the phonons' energy, the parabola is fitted where it comes nearest to that, and is rough. In the coupling, a split-off band counts by its Boltzmann factor at 300 K, or is left out if it's over 0.04 eV away and flat in some direction. A polaron's mass is the conductivity mass times the factor that Feynman's whole solution gives for the ellipsoid that best fits its band."]}, "run_times": {"this_property": ["r²SCAN DFPT Γ-point phonons, permittivity and Born charges with their ground state (19 atoms, 54 k-points, further k-points of its own for the field's response): 2.1 min on 16 vCPUs (Intel Xeon).", "r²SCAN single point with band energies, 4 runs (19 atoms, 48 k-points): from 9 s (bands at 35 k-points) to 21 s (bands at 105 k-points) on 16 vCPUs (Intel Xeon), summing to 55 s.", "r²SCAN single point with band energies (19 atoms, 48 k-points, bands at 7 k-points): 24 s on 4 vCPUs (Intel Xeon).", "r²SCAN single point with band energies (19 atoms, 48 k-points, bands at 169 k-points): 55 s on 4 vCPUs (Intel Xeon).", "Together these used 54 vCPU-minutes."]}}